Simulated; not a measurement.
{"formula": "C10H11Cl5N2Re", "space_group": "P2_1/m", "property": "Bader charges", "method": {"name": "r²SCAN+rVV10, with Bader's analysis of the density", "program": "our DFT code", "known_error": "In our tests on over 100 crystals, our DFT code's and VASP's mean charges of an element differed by 0.01 e in the median, and by about 0.3 e at most, in perchlorates, where our DFT code's match a calculation with all the electrons."}, "notes": ["Sites are numbered by element in the order of the structure's list, and are given only where an element's atoms differ by 0.05 e or more.", "A Bader charge is not an oxidation state: in a salt it's usually smaller, and in an alloy it also counts how the atoms share the space.", "Our own script averages the atoms' charges, and gives any maximum of the density on a bond between two like atoms of a non-metal or metalloid to those atoms.", "The values leave out spin–orbit coupling.", "The remaining notes are on the crystal's structure and ground state.", "Without a U, the gap in r²SCAN+rVV10 of a compound with moments on an open d shell can be several times too narrow.", "With spin–orbit coupling a gap in r²SCAN+rVV10 is usually too narrow, so it needn't be nearer the real one than the gap without.", "The magnetic orders were compared without spin–orbit coupling, which is strong on Re, and can change which is lowest.", "r²SCAN+rVV10 can choose the wrong magnetic order, or give one to a crystal that really has none."], "caution": "The crystal's structure or ground state is in some doubt; see the notes after the results.", "values": {"mean_charges_e": {"N": -1.35, "H": 0.15, "Re": 1.88, "C": 0.2, "Cl": -0.58}, "charges_of_unlike_sites_e": {"H1": 0.51, "H2": 0.11, "H3": 0.14, "H4": 0.08, "H5": 0.14, "H6": 0.13, "H7": 0.13, "H8": 0.09, "H9": 0.12, "H10": 0.1, "H11": 0.14, "C1": 0.49, "C2": 0.03, "C3": 0.5, "C4": 0.51, "C5": -0.02, "C6": 0.01, "C7": 0.03, "C8": 0.49, "C9": -0.02, "C10": 0.01}, "mean_basin_volumes_Å3": {"N": 11.9, "H": 5.7, "Re": 13.1, "C": 10.9, "Cl": 30.3}}, "structure": {"cell": {"a": 7.158, "b": 6.889, "c": 15.051, "beta": 103.03}, "sites": [["N", "2e", 0.151, 0.25, 0.3456], ["N", "2e", 0.324, 0.25, 0.9025], ["H", "2e", 0.0608, 0.25, 0.2824], ["H", "2e", 0.1261, 0.25, 0.9839], ["H", "2e", 0.1337, 0.25, 0.5643], ["H", "2e", 0.3687, 0.25, 0.1289], ["H", "2e", 0.3845, 0.25, 0.2865], ["H", "2e", 0.4878, 0.25, 0.58], ["H", "2e", 0.5437, 0.25, 0.8331], ["H", "2e", 0.618, 0.25, 0.4388], ["H", "2e", 0.7172, 0.25, 0.1251], ["H", "2e", 0.8021, 0.25, 0.9723], ["H", "2e", 0.9212, 0.25, 0.406], ["Re", "2e", 0.105, 0.25, 0.7798], ["C", "2e", 0.0757, 0.25, 0.4193], ["C", "2e", 0.195, 0.25, 0.505], ["C", "2e", 0.2771, 0.25, 0.9844], ["C", "2e", 0.3401, 0.25, 0.3505], ["C", "2e", 0.3922, 0.25, 0.5129], ["C", "2e", 0.4143, 0.25, 0.0651], ["C", "2e", 0.4654, 0.25, 0.4348], ["C", "2e", 0.511, 0.25, 0.8998], ["C", "2e", 0.6069, 0.25, 0.0627], ["C", "2e", 0.6546, 0.25, 0.9784], ["Cl", "2e", 0.8599, 0.25, 0.6451], ["Cl", "4f", 0.0558, 0.5082, 0.156], ["Cl", "4f", 0.2798, 0.0097, 0.7217]], "relaxed_in": "r²SCAN+rVV10", "starting_structure": "a measured one from the Crystallography Open Database"}, "ground_state": {"method": "r²SCAN+rVV10", "program": "our DFT code", "energy_above_hull_meV_per_atom": 181, "magnetic_order": "antiferromagnetic"}, "notes_on_the_results": {"notes": ["The remaining notes are on the crystal's structure and ground state.", "The ground state's band edges weren't searched for again with spin–orbit coupling, so its gap with that may be too wide."]}, "run_times": {"this_property": ["Our DFT code, r²SCAN+rVV10 single point with Bader charges (116 atoms, 30 k-points, spin-polarised): 6.6 min on 16 vCPUs (AMD EPYC)."]}}